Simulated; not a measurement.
{"formula": "Sc2Mg2Pt3", "space_group": "R-3m", "property": "relaxed structure and formation energy", "method": {"name": "r²SCAN", "program": "our DFT code", "known_error": "On alloys and other crystals with few anions or none in our tests, it missed measured formation enthalpies by 0.05 eV per atom and volumes by 1.5% on average. Its competing phases and elements may have used any of our builds. Put on one zero, their energies agreed within 0.13 meV per atom in nine of ten, but about one magnetic run in fifty ended in another state."}, "notes": ["A learned potential took the relaxation's first steps, and DFT finished it. No distortion of lower symmetry was looked for, except any that an order of spins or orbitals brings, so the crystal may be unstable against one.", "The values with spin–orbit coupling rest on a further run, with no atom moved. All the others leave it out. In our tests on six compounds, our DFT code and VASP differed by 0.01 eV per atom on average in the coupling's effect on the formation energy.", "The hull is built from a list of measured and predicted phases of these elements, in the same method. Most of those were relaxed by a learned potential and then loosely by DFT, which in a few left the potential's cell as it was.", "In our tests the cohesive energies of 22 transition metals missed by 0.4 eV per atom on average, and a compound carries its elements' errors in proportion.", "The states at the Fermi level are averaged over about 0.1 eV.", "A label such as Pt1 counts that element's sites, in the structure's order.", "The formation energy is relative to hcp Sc (ferromagnetic in r²SCAN, unlike the real metal; the moments lower that metal by about 40 meV per Sc atom), hcp Mg and fcc Pt.", "Our list of phases has no other structure of this formula, so none was compared."], "values": {"formation_energy_eV_per_atom": -1.068, "energy_above_hull_meV_per_atom": 2, "cohesive_energy_eV_per_atom": 5.14, "band_gap_eV": 0.0, "states_at_fermi_level_per_eV_per_atom": 0.53, "unenhanced_sommerfeld_coefficient_mJ_per_K2_per_mol_of_atoms": 1.24, "density_g_per_cm3": 9.28, "volume_Å3_per_atom": 18.51, "magnetic_order": "none", "formation_energy_with_spin_orbit_eV_per_atom": -1.049, "band_gap_with_spin_orbit_eV": 0.0, "states_at_fermi_level_with_spin_orbit_per_eV_per_atom": 0.51, "dimensions_of_bonding": 3, "is_polar": false, "nearest_neighbours_Å": {"Mg–Pt": 2.67, "Sc–Pt": 2.71}, "neighbours": {"Sc": "7 Pt (3 at 2.71, 1 at 2.75 and 3 at 2.85 Å), 3 Mg at 3.15 Å and 3 Sc at 3.40 Å", "Mg": "5 Pt (1 at 2.67, 1 at 2.80 and 3 at 2.86 Å), 3 Mg at 3.07 Å and 3 Sc at 3.15 Å", "Pt1": "2 Mg at 2.80 Å, 6 Sc at 2.85 Å and 6 Pt at 3.13 Å", "Pt2": "4 Mg (1 at 2.67 and 3 at 2.86 Å), 4 Sc (3 at 2.71 and 1 at 2.75 Å) and 3 Pt at 3.13 Å"}, "lowest_mixture_of_other_formulas": [{"formula": "ScPt", "space_group": "Cmcm", "share_of_atoms": 0.571, "formation_energy_eV_per_atom": -1.32, "structure_is_from": "OQMD"}, {"formula": "Mg2Pt", "space_group": "I4/mcm", "share_of_atoms": 0.429, "formation_energy_eV_per_atom": -0.739, "structure_is_from": "the Materials Project"}], "energy_above_that_mixture_meV_per_atom": 2}, "structure": {"cell": {"a": 4.573, "c": 21.462}, "sites": [["Sc", "6c", 0, 0, 0.3831], ["Mg", "6c", 0, 0, 0.1303], ["Pt", "3a", 0, 0, 0], ["Pt", "6c", 0, 0, 0.2549]], "relaxed_in": "r²SCAN", "before_relaxation": {"source": "a calculated one from the Alexandria database", "space_group": "R-3m", "cell": {"a": 4.601, "c": 21.599}, "sites": [["Sc", "6c", 0, 0, 0.3832], ["Mg", "6c", 0, 0, 0.1302], ["Pt", "3a", 0, 0, 0], ["Pt", "6c", 0, 0, 0.2549]]}}, "notes_on_the_results": {"notes": ["The ScPt in the mixture lies 15 meV per atom below a measured form, which is in space group Pm-3m (COD 1523662).", "The relaxed crystal is itself among the listed phases, one from Alexandria.", "No lower state came from starting with parallel or opposed spins."]}, "run_times": {"relaxation_and_ground_state": ["The learned potential PET-MAD, first guess at the structure, which DFT may not use (7 atoms): 29 s on 4 vCPUs (AMD EPYC).", "Our DFT code, r²SCAN single point, 9 runs: from 8 s (7 atoms, 256 k-points, light settings) to 22 s (14 atoms, 128 k-points, spin-polarised, light settings) on 4 vCPUs (AMD EPYC), summing to 2.0 min.", "Our DFT code, r²SCAN single point, 2 runs (14 atoms, 128 k-points, spin-polarised, light settings): 11 to 12 s each on 16 vCPUs (AMD EPYC).", "Our DFT code, r²SCAN relaxation (7 atoms, 320 k-points, 5 steps): 15 s on 4 vCPUs (AMD EPYC).", "Our DFT code, r²SCAN single point with band energies (7 atoms, 392 k-points, bands at 168 k-points): 16 s on 4 vCPUs (AMD EPYC).", "Our DFT code, r²SCAN single point with density of states (7 atoms, 196 k-points, 1,568-point k-mesh for the density of states): 11 s on 4 vCPUs (AMD EPYC).", "Our DFT code, r²SCAN+SOC single point with density of states (7 atoms, 196 k-points, 1,568-point k-mesh for the density of states): 15 s on 16 vCPUs (AMD EPYC).", "Together these used 23 vCPU-minutes."]}}